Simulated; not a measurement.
{"formula": "Nb5Si3", "space_group": "I4/mcm", "property": "surface energy and work function", "of": {"face": "(0 0 1)", "termination": "half a plane of Si, with 2 Nb at 1.20 Å beneath it as cut"}, "method": {"name": "r²SCAN on a slab", "program": "dft", "known_error": "In our r²SCAN tests, work functions were 0.2 eV too low on average and up to 0.7 (37 faces of 16 crystals), and five elements' mean surface energies within 21% of measurement; compounds' are untested."}, "notes": ["The surface stress is rough: in our test on one face of a metal, it went from 0.8 to 1.9 N/m with the mesh and the thickness.", "The cut leaves half of one plane on each side, and a face that ends in a whole plane can have very different values.", "The cut breaks 27.7 Nb–Nb (2.87 to 3.26 Å) and 23.1 Nb–Si (2.73 to 2.97 Å) bonds per nm², for the two new faces together.", "The slab is bare and stoichiometric. A learned potential (PET-OMat) chose its cut and starting positions, from which r²SCAN relaxed it. A reconstruction may have been missed, and no other thickness was tried."], "caution": "The crystal's structure or ground state is in some doubt; see the notes after the results.", "values": {"surface_energy_J_per_m2": 2.7, "work_function_eV": 4.28, "tensile_surface_stress_averaged_over_directions_N_per_m": 0.1, "outer_atoms_move_out_from_slab_middle_A": {"Si": -0.26}}, "structure": {"cell": {"a": 6.586, "c": 11.882}, "sites": [["Nb", "4c", 0, 0, 0], ["Nb", "16l", 0.1664, 0.6664, 0.1487], ["Si", "4a", 0, 0, 0.25], ["Si", "8h", 0.3713, 0.8713, 0]], "relaxed_in": "r²SCAN", "starting_structure": "a measured one from the Crystallography Open Database", "slab": {"atoms": 64, "thickness_A": 11.9, "surface_cell": {"a": 9.31, "b": 9.31, "gamma": 90.0}}}, "ground_state": {"method": "r²SCAN", "program": "dft", "energy_above_hull_meV_per_atom": 0, "magnetic_order": "none"}, "notes_on_the_results": {"notes": ["Another cut of this face gives 2.76 J/m², as the mean of its two sides.", "The remaining notes are on the crystal's structure and ground state.", "Learned potentials relaxed some other structures of this formula and put them higher, and DFT didn't calculate them, so one may still be lower."]}, "run_times": {"this_property": ["The learned potential PET-OMat, first guess at the structure, which DFT may not use (16 atoms): 7 s on 4 vCPUs (Intel Xeon).", "The learned potential PET-OMat, screening and relaxations of candidate slabs, 4 runs (at most 112 atoms): from 42 s (1 face) to 2.9 min (13 faces) on 16 vCPUs (AMD EPYC), summing to 5.6 min.", "r²SCAN relaxation in a fixed cell, 8 runs (cell with vacuum): from 83 s (32 atoms, 36 k-points, 4 steps) to 30 min (96 atoms, 12 k-points, 7 steps) on 16 vCPUs, summing to 78 min.", "r²SCAN single point, 15 runs: from 18 s (16 atoms, 864 k-points) to 6.2 min (96 atoms, 24 k-points, cell with vacuum) on 16 vCPUs, summing to 30 min.", "Together these used 30 vCPU-hours.", "These runs were for 8 cuts of its faces together."]}}